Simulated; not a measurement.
{"formula": "NiPd2Zn3", "space_group": "P-3m1", "property": "electric field gradients and quadrupole couplings", "method": {"name": "r²SCAN", "program": "our DFT code", "known_error": "In our tests on 74 crystals, 83 quadrupole couplings of various elements lay typically 10% from the measured ones, and within 25% four times in five, though small ones can be far off."}, "notes": ["The gradients are for atoms at rest. Vzz is the tensor's principal value of largest size. A coupling is the size of eQVzz/h, for the isotope's tabulated quadrupole moment Q (Stone, IAEA, INDC(NDS)-0833, 2021). A site's number counts its element's sites in the structure's order.", "The gradient at Ni is less sure than the known error says. In our repeats of gradients over 0.3 × 10²¹ V/m² that passed our other checks, our DFT code's and VASP's sizes differed by over a quarter at 17 of 48 sites of Ni and 12 of 44 of Ir, against 4% of all others."], "caution": "Some of these results are doubtful; see the notes after them.", "values": {"sites": {"Ni": {"Vzz_1e21_V_per_m2": 0.14, "asymmetry": 0.0, "isotope": "61Ni", "quadrupole_coupling_size_MHz": 0.559, "highest_NQR_line_MHz": 0.279}, "Pd1": {"Vzz_1e21_V_per_m2": 0.1, "asymmetry": 0.0, "isotope": "105Pd", "quadrupole_coupling_size_MHz": 1.55, "highest_NQR_line_MHz": 0.466}, "Pd2": {"Vzz_1e21_V_per_m2": -0.49, "asymmetry": 0.0, "isotope": "105Pd", "quadrupole_coupling_size_MHz": 7.83, "highest_NQR_line_MHz": 2.35}, "Pd3": {"Vzz_1e21_V_per_m2": -0.1, "asymmetry": 0.0, "isotope": "105Pd", "quadrupole_coupling_size_MHz": 1.63, "highest_NQR_line_MHz": 0.489}, "Zn1": {"Vzz_1e21_V_per_m2": -0.32, "asymmetry": 0.0, "Vzz_axis": "along c (towards a neighbouring Pd)", "isotope": "67Zn", "quadrupole_coupling_size_MHz": 0.945, "highest_NQR_line_MHz": 0.284}, "Zn2": {"Vzz_1e21_V_per_m2": 0.65, "asymmetry": 0.0, "Vzz_axis": "along c (along its bonds to Ni and Pd)", "isotope": "67Zn", "quadrupole_coupling_size_MHz": 1.92, "highest_NQR_line_MHz": 0.576}, "Zn3": {"Vzz_1e21_V_per_m2": -0.25, "asymmetry": 0.0, "Vzz_axis": "along c (along its bonds to Ni and Pd)", "isotope": "67Zn", "quadrupole_coupling_size_MHz": 0.742, "highest_NQR_line_MHz": 0.222}}}, "structure": {"cell": {"a": 4.21, "c": 10.332}, "sites": [["Ni", "2d", "1/3", "2/3", 0.1646], ["Pd", "1a", 0, 0, 0], ["Pd", "1b", 0, 0, 0.5], ["Pd", "2d", "1/3", "2/3", 0.6703], ["Zn", "2c", 0, 0, 0.2442], ["Zn", "2d", "1/3", "2/3", 0.4105], ["Zn", "2d", "1/3", "2/3", 0.918]], "relaxed_in": "r²SCAN", "starting_structure": "a calculated one from the Alexandria database"}, "ground_state": {"method": "r²SCAN", "program": "our DFT code", "energy_above_hull_meV_per_atom": 44, "magnetic_order": "none"}, "notes_on_the_results": {"notes": ["The gradient at Pd1, Pd2 and Pd3 is what is left of large parts that cancel. In our repeats of gradients over 0.3 × 10²¹ V/m² that passed our other checks, our DFT code's and VASP's sizes differed by over a quarter at 3 of 36 sites of Pd and 12 of 55 of Pt.", "At Ni, Pd1, Pd2 and Pd3, a coarser mesh of k-points may change the gradient by up to a quarter, or by 0.04 × 10²¹ V/m² where it is small.", "The remaining notes are on the crystal's structure and ground state.", "Another structure of this formula, one from Alexandria in space group P4/mmm, lies 28 meV per atom below the crystal."]}, "run_times": {"this_property": ["Our DFT code, r²SCAN single point with electric field gradients (12 atoms, 1,125 k-points): 14 s on 16 vCPUs (Intel Xeon).", "Our DFT code, r²SCAN single point with electric field gradients (12 atoms, 576 k-points): 40 s on 4 vCPUs (Intel Xeon).", "Together these used 6.4 vCPU-minutes."]}}